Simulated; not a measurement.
{"film": "Mo", "face": "Mo(111)", "precursor": "MoCl5", "co_reactants": ["Si2H6"], "about": "A calculated cycle of thermal atomic layer deposition (ALD), in growth on one face of the film itself, so it says nothing of nucleation on another material. Its values are calculated, and use a measurement only where they say so. The precursor and the process may never have been tried, and volatility wasn't calculated. * marks an adsorbed species, (g) a gas and (s) a solid. Formulas show which atoms are joined, and no multiple bonds.", "caveat": "In rev-vdW-DF2's tests of this slab with Cl, CO and an adatom, a finer k-mesh than the energies' moved an energy of adsorption by up to 0.03 eV (1.5%), a wider cell (where the site was the same) by 0.010 eV (0.6%), and more held layers by 0.06 eV (3.7%), where the percentages are of those energies' mean size.", "series": ["Thermal ALD on Mo(111) with Si2H6, in which the metal's precursor changes", "Thermal ALD on Mo(111) from MoCl5, in which the co-reactant changes", "Thermal ALD from MoCl5 and Si2H6, in which the film or its face changes"], "conditions": "MoCl5 at 10 Pa for 2 s, then Si2H6 at 100 Pa for 10 s, each followed by 5 s in vacuum.", "method": {"slab": "The slab was cut from the crystal at rev-vdW-DF2's lattice (a = 3.149 Å), and is 9.7 Å thick, with its lowest 50% of atoms held. In rev-vdW-DF2 its surface energy is 8% above that of the lowest face that was tried, (110).", "dft": "Plane-wave PAW DFT in our DFT code. Each adsorbed fragment and each step was calculated alone on a slab about 11 to 14 Å wide. Learned potentials proposed poses and paths, and rev-vdW-DF2 gave the structures and the adsorbates' harmonic vibrations. r²SCAN+rVV10, optB88-vdW and RPBE are single points on those. optB88-vdW is close kin to rev-vdW-DF2, so their agreement shows little. RPBE has no dispersion, and can leave a molecule unbound on those structures, which acts as a false barrier to its landing, so its kinetics means little for bulky precursors.", "network": "The steps were listed by rule: the loss of each ligand, the scissions of small fragments, chosen transfers of H and of ligands, and the ways to volatile products. A step outside that list may be faster. A metal complex or silane that any of our cycles doses is taken only in the pose in which it lands, even where a step makes it on the face. Some have a form that is lower by 0.2 to about 2 eV, so such a step can be far too slow.", "rates": "Harmonic transition-state theory, on the adsorbates' own modes less a saddle's lowest, with those under 50 cm⁻¹ raised to that, and ideal gases with their full entropy. There's no tunnelling, and equivalent paths count once. Diffusion and a molecule's landing in its adsorbed state are assumed to have no barrier. An atom joins or leaves a solid, with no barrier, as a bare adatom. On a flat face a lone one usually lies well above the solid, so the last ligand may leave more easily at a real step or island. A metal atom can also do so with one of the face's O, as at a kink, and in a further run with one halogen. Either can give etching, which may or may not be real. Where DFT's layers of a compound film's own elements, or of Al or Zn, gather into islands, atoms also pass straight between those and the solids, which can speed etching as well as growth, though a step's values are a lone adatom's. Other atoms first have to leave theirs.", "simulation": "Our own mean-field rate equations, with 15 sites a nm² and nothing fitted to measurements, ran from the clean face for up to 100 cycles. Residues can go on building up for thousands, so even a growth that isn't marked as still changing may later fall, or stop. By-products never return, one with a metal, Si or B but no C or H leaves no faster than its vapour pressure in that functional allows (where it isn't also a reactant, and the calculated solids and 100 Pa of O2 can make it up; RPBE's is often many powers of ten above the others', and can give false etching), and the face keeps its structure. In a cycle, residues stay on top and block the face, and a solid that their chemical potentials favour is only noted. The precursor was also run by itself, on the steps that all its cycles on this face share, and once more with its metal's carbides, nitrides, oxides and phosphides free to grow and one atomic layer of the film within reach. Any carbon of its own can also become graphite, with no barrier, in a third such run, and in no other. In those three its own O, and its N except on a nitride, are crowded as its other fragments are. No other solid has a surface of its own, so the model can miss the growth of an oxide that ends a real window. The cycles ended sooner only where they repeated exactly, or were very slow to integrate. Any others are marked as still changing if their deposit varied by over 5% plus 0.005 atoms a nm² in the last 30, unless they swing. A swing's mean can depend on the time steps. Si or B that nothing takes up stays adsorbed, so its dose limits itself by assumption. Bare foreign adatoms that are under 1e-20 a site name no solid, unless the face also holds islands of them, or bare carbon chains.", "crowding": "A fragment's binding weakens as in DFT's layers of it, or of one with the same two or more atoms other than H, and steeply beyond the densest, which a small cell can make too sharp for a large ligand. Any other, and NH3, is raised by the layer's spreading pressure times its van der Waals footprint, and if it's volatile by at most its binding. Any attraction in DFT's layers is left out, unless single atoms gather into islands. A gas with a calculated vapour pressure counts as volatile above 1e-4 Pa, a sharp switch that can itself start or stop the growth. Only this cycle's own layers lend their curves, so another cycle on this face may crowd the same fragment differently. A molecule that may lie on top of the layer takes almost no room, so one that evaporates slowly can pile up past a layer. A metal complex's saddle is raised as its reactants are, and any other by the mean of its two sides. There are no hydrogen bonds between unlike species, so NH3 and H2O are hindered too much. In 5678 of our rev-vdW-DF2 calculations of a fragment or a saddle in a layer of another, made after this rule was chosen, the mean rise was 0.52 eV, and 0.80 eV by this rule, whose mean error was 0.50 eV (77% of the rises' mean size). 40% of those layers were of O, CO, Cl or F, and 75% on pure metals. A full layer can jam, since a step's products need their whole size in it, which can give a false lack of growth. Growth can be very sensitive to those sizes: making one residue 7% smaller cut one cycle's a hundredfold, and giving fragments that differ only in H their own sizes, in place of one, moved some onsets by over 200 K, in several functionals alike. The model also assumes that H crowds only H, that bare metal atoms crowd only each other, that a co-reactant's own O, N, halogen, Si, B, Al or Zn species crowd only each other (but for O beside a halide or oxide precursor), and that all the rest crowd each other. In DFT's layers those groups do crowd each other. The assumption stands in for a real layer's defects and for reactions on top of it, so the groups' amounts can add up to more than a real face holds. One further run has a single group."}, "checks_against_measurements": ["This model missed our pass mark against published processes (70% of each outcome right, and temperatures within 50 K, better than guessing their median and 75% in order). So did an earlier version, whose cases guided its changes. It ran at its own doses, on flat faces, and is fitted to no case, but wasn't built blind to any. Growth counted, self-limited or not, at any temperature that the paper tried, unless one foreign solid stayed favoured. The figures are rev-vdW-DF2's. Its new cases are too few for a pass. Of 6 processes that grew the metal, it grew it in 3, but all of those are just old cases with one more dose. In 6 that grew an oxide or a nitride, it grew no metal, but nothing else either. For 7 precursors, its temperatures of decomposition were a mean 219 K from the published ones (42% of the absolute temperature; +162 K with its sign), or 120 K (23%; +40 K) if their carbon can become graphite, against 85 K for guessing their median. Many of the published ones are only upper bounds, and one is disputed. On the old cases, which are no test of the changes, it grew the metal in 19 of the 24 that did (RPBE in 4, and rev-vdW-DF2 in 2 if every adsorbate crowds every other), and wrongly in 3 of the 11 that didn't. It was off by 78 K (16%; +58 K) in 18 lowest reported temperatures of growth, against 47 K for guessing, and by 267 K (50%; +255 K) in 8 of decomposition, or 126 K (24%; +37 K) with graphite, against 86 K. Temperatures outside 50 to 650 °C count as those ends, and without graphite 9 of the 15 precursors didn't decompose below 650 °C. Most of the processes that grew the metal burn the ligands of Ru, Rh or Ir, and none confirms the model's growth from a chloride, or of a silicide or an aluminide.", "The model also missed our pass mark on published processes for Co, Cu, Ni, Pt, W and four nitrides, with no silicide or aluminide among them. They were listed beforehand, but the model was then changed after runs on closely related cycles, and a few weren't calculated. In rev-vdW-DF2 it grew the metal in 13 of 15 that did (7 if every adsorbate crowds every other, and 4 in RPBE), though two of those were only a Cu precursor's own decomposition. The count stayed at 13 until more of nitrogen's steps were added, which made it 14, but that came after these results had been seen, so the gain is no test. It grew the metal in just 2 of 12 more that had been set aside as poorer tests. It grew a conducting nitride in 2 of 10 that did, and only from 450 °C. Of 28 that gave an oxide, another nitride or nothing, it wrongly grew the conductor in 11 (4 with that crowding), and nothing in 14. With O₂ or O₃ as the only co-reactant, all 12 processes of Co, Cu, Ni and W really gave oxides, but it gave the metal in 7. It was off by a mean 122 K (23% of the absolute temperature; +89 K with its sign) in 11 lowest reported temperatures of growth, most of all on the nitrides, against 79 K for guessing their median. In 11 temperatures of decomposition, many only bounds and none on Cu or Ni, it was off by 264 K (51%; +264 K), or 135 K (26%; +84 K) with graphite, against 66 K. Those figures count as 650 °C the 2 that didn't grow below that, and the 7 that didn't decompose (1 with graphite).", "Against the tabulated enthalpies of 26 whole reactions of 12 precursors (halides, carbonyls and RuO₄), for each molecule of precursor, the mean absolute error was 1.57 eV (47% of the mean size) in rev-vdW-DF2, 1.59 (47%) in r²SCAN+rVV10, 1.94 (57%) in optB88-vdW and 1.76 (52%) in RPBE. Every one was too far uphill in every method, so the methods' spread doesn't show this error. VASP repeated three of them in all but RPBE, and was a further 0.05 to 0.36 eV uphill (2% to 13% of the error). In rev-vdW-DF2, 93 differences between them of over 0.3 eV (5.1 on average) were 15% off, and 95% had the right sign. So rev-vdW-DF2 missed our pass mark (0.5 eV and 15%). For 3 that burn two precursors' ligands, the mean absolute error was 5.53 eV (8.9% of the mean size) in rev-vdW-DF2, 4.46 (7.1%) in r²SCAN+rVV10, 5.67 (9.1%) in optB88-vdW and 4.88 (7.8%) in RPBE. So rev-vdW-DF2 missed our pass mark (the same).", "Against 15 barriers of small molecules on Ru, Rh, Ir and NiAl, derived from measurements (three are those of functionals that match molecular beams, one of them RPBE), the mean absolute error was 0.41 eV (46% of the mean size) in rev-vdW-DF2, 0.50 (55%) in r²SCAN+rVV10, 0.35 (39%) in optB88-vdW and 0.16 (18%) in RPBE. On average rev-vdW-DF2 put the 7 from the gas 0.56 eV (77%) too low, the 5 splittings on the surface 0.29 eV (31%) too low and the 3 recombinations 0.28 eV (22%) too high. In rev-vdW-DF2, 29 differences between them of over 0.2 eV (0.87 on average) were 58% off, and 86% had the right sign. So rev-vdW-DF2 missed our pass mark (0.2 eV and 25%, with differences under 50% off and 85% right in sign). RPBE met it. Trends between faces are barely tested. No measured case had a halogen, a precursor or a large ligand, or was on Mo or a silicide.", "Against 9 binding energies of H, O and small molecules on Ru, Rh and Ir, derived from measurements, the mean absolute error was 0.33 eV (29% of the mean size) in rev-vdW-DF2, 0.49 (43%) in r²SCAN+rVV10, 0.33 (29%) in optB88-vdW and 0.29 (25%) in RPBE. In rev-vdW-DF2, all of them were too strong. RPBE's error is mostly that of NH₃ and two alkanes, which it binds too weakly or not at all. In rev-vdW-DF2, 7 differences between them of over 0.2 eV (0.61 on average) were 25% off, and 100% had the right sign. So rev-vdW-DF2 missed our pass mark (0.2 eV and 25%, with differences under 50% off and 85% right in sign). Trends between faces are barely tested. No measured case had a halogen, a precursor or a large ligand, or was on Mo or a compound."], "this_network": {"fragments": 29, "steps": {"with a saddle": 21, "with no saddle on their lowest proposed path": 6, "with an estimated top": 5, "dropped, since a fragment of theirs falls apart by itself": 7}, "layers": 6}, "how_steps_are_given": "Each functional's list is the reaction energy and the barrier (electronic, in eV), and log10 of the rate constant per second at 200, 300 and 400 °C. All are for the bare face, and count from reactants that lie apart, so crowding changes them. A rate is the constant times each reactant's coverage, and a landing's is for one site at its dose's pressure. The bonds and the prefactor are rev-vdW-DF2's, and the prefactor goes with the electronic barrier at 300 °C. The lists of fastest steps rank only scissions, chosen transfers and desorption, and not additions or most other reverse steps, which may be faster.", "cycle": {"simulation": "rev-vdW-DF2's at 450 °C", "outcome": "self-limited growth", "its last cycle's balance for each Mo atom, to two figures, without traces but with side reactions, which an endless supply of gas can make huge": "1300 MoCl5(g) + 16 Si2H6(g) → Mo(s) + 1300 MoCl4(g) + 18 SiCl4(g) + 13 SiCl2(g) + 620 Cl2(g) + 42 H2(g) + 10 HCl(g) + 0.11 Cl(g)", "doubt": "For its gases to leave at 450 °C, the model's crowding has to weaken their binding: MoCl4's by at least 2.9 eV, Cl2's by at least 3.7 eV and SiCl4's by at least 5.0 eV. On a real face they may stay, or react in another way.", "route": "One closed route along that cycle's net flows, for one unit of Mo. Others run beside it, so its net reaction needn't be the balance.", "net": {"reaction": "MoCl5(g) + 5/8 Si2H6(g) → Mo(s) + 5/4 SiCl4(g) + 15/8 H2(g)", "electronic energy, and free energy at 200, 300 and 400 °C with each gas at 1 bar, in eV": {"rev-vdW-DF2": [-3.35, -3.98, -4.1, -4.22], "r²SCAN+rVV10": [-3.46, -4.1, -4.21, -4.33], "optB88-vdW": [-3.13, -3.77, -3.89, -4.01], "RPBE": [-3.02, -3.66, -3.78, -3.9]}, "agreement": "The functionals agree on the sign at 300 °C, where they differ by up to 0.43 eV, or 11% of its mean size.", "by_other_methods": {"about": "Enthalpy at 298 K, partly from measurement. The gases and the solid's free atoms are in each method, in Gaussians, with rev-vdW-DF2's vibrations. The atoms condense by their elements' measured enthalpies of sublimation (CRC Handbook, 2000), and a compound forms from its elements in rev-vdW-DF2. It has no spin–orbit coupling, whose lowering of a heavy atom would put deposition further downhill. No rate or simulation uses it. Against the tabulated enthalpies of 12 reductions of gaseous halides and oxides by H₂, the mean absolute error was 0.46 eV (20% of the mean size) in ωB97M-V, 0.55 (23%) in ωB97M(2) and 0.35 (15%) in CCSD(T). So ωB97M-V missed our pass mark (0.5 eV and 15%). On the 26 reactions by which the slabs' methods were checked, the mean absolute error was 0.72 eV (21% of the mean size) in ωB97M-V, 0.85 (25%) in ωB97M(2) and 0.32 (9.4%) in CCSD(T). On the 3 that burn ligands, the mean absolute error was 1.68 eV (2.7% of the mean size) in ωB97M-V, 1.68 (2.7%) in ωB97M(2) and 0.32 (2.1%) in CCSD(T) (on the 1 that gave a value). No scored case had Rh or Ir.", "enthalpy_at_25_°C_eV": {"CCSD(T)": -5.03, "ωB97M-V": -5.26, "ωB97M(2)": -4.7}}}, "doses": [{"dose": "MoCl5", "sum": "MoCl5(g) + 1/2 Si* → MoCl3* + 1/2 SiCl4(g)", "steps": [{"step": "MoCl5(g) → MoCl5*", "rev-vdW-DF2": [-6.95, 0.0, 3.7, 3.6, 3.6], "r²SCAN+rVV10": [-7.53, 0.0, 3.7, 3.6, 3.6], "optB88-vdW": [-6.86, 0.0, 3.7, 3.6, 3.6], "RPBE": [-4.98, 0.0, 3.7, 3.6, 3.6]}, {"step": "MoCl5* → MoCl2* + 3 Cl*, with no saddle by assumption", "note": "Many starts of MoCl5* fell apart as they relaxed on the learned potential PET-MAD, so the simulation lets it split and rejoin with no saddle, beside any path that has one. DFT didn't test that.", "reaction_energy_eV": {"rev-vdW-DF2": -2.93, "r²SCAN+rVV10": -3.2, "optB88-vdW": -2.94, "RPBE": -3.15}}, {"step": "MoCl2* + Cl* → MoCl3*", "rev-vdW-DF2": [0.18, 0.43, 7.7, 8.5, 9.1], "r²SCAN+rVV10": [0.24, 0.51, 6.8, 7.8, 8.4], "optB88-vdW": [0.18, 0.4, 8.1, 8.8, 9.3], "RPBE": [0.14, 0.32, 8.9, 9.5, 9.9], "bonds_at_the_saddle": "Mo–Cl 3.53 Å", "log10_prefactor": 12.3}, {"step": "4 Cl* + Si* → SiCl4(g)", "times": "1/2", "note": "No minimum was found for SiCl4*, whose pieces stand for it.", "rev-vdW-DF2": [7.25, 7.25, -62.2, -48.9, -39.6], "r²SCAN+rVV10": [8.07, 8.07, -71.0, -56.1, -45.8], "optB88-vdW": [7.18, 7.18, -61.6, -48.3, -39.1], "RPBE": [5.72, 5.72, -46.0, -35.5, -28.2], "log10_prefactor": 14.8}]}, {"dose": "Si2H6", "sum": "MoCl3* + 5/8 Si2H6(g) → Mo(s) + 3/4 SiCl4(g) + 15/8 H2(g) + 1/2 Si*", "steps": [{"step": "MoCl3* → MoCl2* + Cl*", "rev-vdW-DF2": [-0.18, 0.25, 10.2, 10.7, 11.0], "r²SCAN+rVV10": [-0.24, 0.28, 9.9, 10.4, 10.7], "optB88-vdW": [-0.18, 0.21, 10.5, 10.9, 11.2], "RPBE": [-0.14, 0.18, 10.9, 11.3, 11.5], "bonds_at_the_saddle": "Mo–Cl 3.53 Å", "log10_prefactor": 12.8}, {"step": "Si2H6(g) → Si2H6*", "times": "5/8", "rev-vdW-DF2": [-2.02, 0.0, 5.0, 5.0, 4.9], "r²SCAN+rVV10": [-2.3, 0.0, 5.0, 5.0, 4.9], "optB88-vdW": [-1.88, 0.0, 5.0, 5.0, 4.9], "RPBE": [-1.05, 0.0, 5.0, 5.0, 4.9]}, {"step": "MoCl2* → MoCl* + Cl*", "rev-vdW-DF2": [-0.03, 0.23, 10.2, 10.7, 11.0], "r²SCAN+rVV10": [-0.07, 0.24, 10.1, 10.6, 10.9], "optB88-vdW": [-0.03, 0.24, 10.2, 10.6, 10.9], "RPBE": [0.03, 0.34, 9.1, 9.7, 10.2], "bonds_at_the_saddle": "Mo–Cl 3.09 Å", "log10_prefactor": 12.7}, {"step": "Si2H6* → SiH2SiH2* + 2 H*, with no saddle by assumption", "times": "5/8", "note": "Many starts of Si2H6* fell apart as they relaxed on the learned potential PET-MAD, so the simulation lets it split and rejoin with no saddle, beside any path that has one. DFT didn't test that.", "reaction_energy_eV": {"rev-vdW-DF2": -2.38, "r²SCAN+rVV10": -2.67, "optB88-vdW": -2.3, "RPBE": -2.38}}, {"step": "SiH2SiH2* → 2 SiH2*", "times": "5/8", "rev-vdW-DF2": [-1.34, 0.66, 6.9, 8.0, 8.8], "r²SCAN+rVV10": [-1.62, 0.75, 5.9, 7.2, 8.1], "optB88-vdW": [-1.13, 0.64, 7.1, 8.2, 9.0], "RPBE": [-1.25, 0.7, 6.5, 7.7, 8.6], "bonds_at_the_saddle": "Si–Si 3.24 Å", "log10_prefactor": 13.8}, {"step": "MoCl* → Mo* + Cl*", "rev-vdW-DF2": [0.15, 0.39, 8.5, 9.2, 9.7], "r²SCAN+rVV10": [0.15, 0.41, 8.2, 9.0, 9.5], "optB88-vdW": [0.14, 0.39, 8.5, 9.2, 9.7], "RPBE": [0.24, 0.52, 7.1, 8.1, 8.7], "bonds_at_the_saddle": "Mo–Cl 3.20 Å", "log10_prefactor": 12.6}, {"step": "SiH2* → SiH* + H*", "times": "5/4", "rev-vdW-DF2": [-0.32, 0.11, 12.2, 12.4, 12.5], "r²SCAN+rVV10": [-0.37, 0.09, 12.3, 12.5, 12.6], "optB88-vdW": [-0.32, 0.12, 12.0, 12.2, 12.4], "RPBE": [-0.33, 0.11, 12.1, 12.3, 12.5], "bonds_at_the_saddle": "Si–H 1.82 Å", "log10_prefactor": 13.3}, {"step": "SiH* → Si* + H*", "times": "5/4", "rev-vdW-DF2": [-0.44, 0.15, 11.8, 12.1, 12.2], "r²SCAN+rVV10": [-0.5, 0.15, 11.8, 12.1, 12.2], "optB88-vdW": [-0.44, 0.16, 11.7, 12.0, 12.2], "RPBE": [-0.44, 0.16, 11.7, 12.0, 12.2], "bonds_at_the_saddle": "Si–H 1.81 Å", "log10_prefactor": 13.4}, {"step": "4 Cl* + Si* → SiCl4(g)", "times": "3/4", "values": "as above"}, {"step": "2 H* → H2*", "times": "15/8", "rev-vdW-DF2": [0.9, 1.0, 2.9, 4.7, 6.0], "r²SCAN+rVV10": [1.05, 1.12, 1.6, 3.7, 5.1], "optB88-vdW": [0.91, 1.03, 2.6, 4.5, 5.8], "RPBE": [0.9, 1.0, 2.9, 4.7, 6.0], "bonds_at_the_saddle": "H–H 1.21 Å", "log10_prefactor": 13.5}, {"step": "H2* → H2(g)", "times": "15/8", "rev-vdW-DF2": [0.22, 0.22, 12.4, 12.7, 12.9], "r²SCAN+rVV10": [0.3, 0.3, 11.6, 12.0, 12.3], "optB88-vdW": [0.19, 0.19, 12.8, 13.0, 13.1], "RPBE": [0.03, 0.03, 13.0, 13.1, 13.1], "log10_prefactor": 14.7}, {"step": "Mo* → Mo(s)", "reaction_energy_eV": {"rev-vdW-DF2": -0.21, "r²SCAN+rVV10": -0.24, "optB88-vdW": -0.19, "RPBE": -0.17}}]}]}, "competing_reactions": {"fastest_steps_of_each_reactant_and_ligand": {"MoCl5*": [{"step": "MoCl5* → MoCl4* + Cl*", "note": "Its lowest proposed path had no saddle. Any further barrier is the height of a pose on that path over the lowest one. In DFT further bonds parted beyond its top.", "rev-vdW-DF2": [-0.64, 0.0, 13.0, 13.1, 13.0], "r²SCAN+rVV10": [-0.69, 0.0, 13.0, 13.1, 13.1], "optB88-vdW": [-0.76, 0.0, 13.0, 13.0, 12.9], "RPBE": [-0.72, 0.0, 12.7, 12.6, 12.5], "log10_prefactor": 13.1}, {"step": "MoCl5* → MoCl2* + 3 Cl*, with no saddle by assumption", "values": "as above"}, {"step": "MoCl5* → MoCl5(g)", "rev-vdW-DF2": [6.95, 6.95, -54.8, -42.1, -33.2], "r²SCAN+rVV10": [7.53, 7.53, -61.0, -47.2, -37.5], "optB88-vdW": [6.86, 6.86, -53.8, -41.3, -32.5], "RPBE": [4.98, 4.98, -33.8, -24.8, -18.4], "log10_prefactor": 19.0}], "Si2H6*": [{"step": "Si2H6* → SiH2SiH2* + 2 H*, with no saddle by assumption", "values": "as above"}, {"step": "Si2H6* → SiH3SiH2* + H*", "rev-vdW-DF2": [-1.57, 0.04, 12.7, 12.8, 12.8], "r²SCAN+rVV10": [-1.79, 0.06, 12.5, 12.6, 12.7], "optB88-vdW": [-1.45, 0.04, 12.8, 12.8, 12.9], "RPBE": [-1.62, 0.06, 12.5, 12.6, 12.7], "bonds_at_the_saddle": "Si–H 2.26 Å", "log10_prefactor": 13.2}, {"step": "Si2H6* → 2 SiH3*", "rev-vdW-DF2": [-3.29, 0.02, 12.5, 12.5, 12.5], "r²SCAN+rVV10": [-3.78, 0.0, 12.8, 12.7, 12.7], "optB88-vdW": [-2.99, 0.07, 12.0, 12.1, 12.2], "RPBE": [-3.19, 0.04, 12.3, 12.3, 12.4], "bonds_at_the_saddle": "Si–Si 2.40 Å", "log10_prefactor": 12.7}, {"step": "Si2H6* → Si2H6(g)", "rev-vdW-DF2": [2.02, 2.02, -4.8, -1.0, 1.7], "r²SCAN+rVV10": [2.3, 2.3, -7.7, -3.4, -0.4], "optB88-vdW": [1.88, 1.88, -3.2, 0.3, 2.7], "RPBE": [1.05, 1.05, 5.6, 7.6, 8.9], "log10_prefactor": 16.8}]}, "the_precursor_alone": {"about": "One dose and purge of the precursor on the clean face at 400 °C, in rev-vdW-DF2's simulation.", "gases_given_off_less_taken_up_per_nm2": {"MoCl5(g)": -240, "MoCl4(g)": 240, "Cl2(g)": 120, "Cl(g)": 0.0062}, "left_on_each_nm2": {"Cl*": 2.2, "MoCl3*": 2.2, "Mo*": 0.97}, "doubt": "For its gases to leave at 400 °C, the model's crowding has to weaken their binding: MoCl4's by at least 3.0 eV and Cl2's by at least 3.8 eV. On a real face they may stay, or react in another way.", "one_of_its_routes": "MoCl5(g) → MoCl4(g) + 1/2 Cl2(g)", "steps": [{"step": "MoCl5(g) → MoCl5*", "values": "as above"}, {"step": "MoCl5* → MoCl4* + Cl*", "values": "as above"}, {"step": "MoCl4* → MoCl4(g)", "rev-vdW-DF2": [5.66, 5.66, -41.3, -31.0, -23.8], "r²SCAN+rVV10": [5.83, 5.83, -43.1, -32.5, -25.1], "optB88-vdW": [5.66, 5.66, -41.3, -31.0, -23.8], "RPBE": [3.8, 3.8, -21.5, -14.7, -9.9], "log10_prefactor": 18.7}, {"step": "2 Cl* → Cl2(g)", "times": "1/2", "note": "No minimum was found for Cl2*, whose pieces stand for it.", "rev-vdW-DF2": [5.98, 5.98, -48.2, -37.3, -29.6], "r²SCAN+rVV10": [6.59, 6.59, -54.7, -42.6, -34.2], "optB88-vdW": [6.04, 6.04, -48.9, -37.8, -30.1], "RPBE": [5.21, 5.21, -40.1, -30.6, -23.9], "log10_prefactor": 15.3}]}, "by_thermodynamics": {"about": "Each reactant's most favourable overall reaction by itself or with the film, whatever its rate, among the calculated solids and this network's gases, by rev-vdW-DF2's free energy at 300 °C.", "MoCl5": {"reaction": "3/2 Mo(s) + MoCl5(g) → 5/2 MoCl2(s)", "electronic energy, and free energy at 200, 300 and 400 °C with each gas at 1 bar, in eV": {"rev-vdW-DF2": [-3.11, -1.89, -1.65, -1.41], "r²SCAN+rVV10": [-3.41, -2.19, -1.95, -1.71], "optB88-vdW": [-3.35, -2.12, -1.88, -1.64], "RPBE": [-1.74, -0.52, -0.28, -0.04]}, "agreement": "The functionals agree on the sign at 300 °C, where they differ by up to 1.67 eV, or 116% of its mean size."}, "Si2H6": {"reaction": "6 Mo(s) + Si2H6(g) → 2 Mo3Si(s) + 3 H2(g)", "electronic energy, and free energy at 200, 300 and 400 °C with each gas at 1 bar, in eV": {"rev-vdW-DF2": [-2.99, -3.95, -4.12, -4.3], "r²SCAN+rVV10": [-3.22, -4.17, -4.35, -4.53], "optB88-vdW": [-2.51, -3.47, -3.64, -3.82], "RPBE": [-2.61, -3.56, -3.74, -3.92]}, "agreement": "The functionals agree on the sign at 300 °C, where they differ by up to 0.71 eV, or 18% of its mean size."}}, "decomposition_in_the_gas": {"method": "Single points in Gaussian bases in our DFT code, on PBE0-D3(BJ) structures, for the single steps that a search with the learned potential OrbMol-v2 found likeliest. Saddles have transition-state theory's rates, and bonds that break without one a ceiling, from rejoining at every collision. The rates are for 10 Pa of the vapour in 100 Pa of N2, and are forward ones alone, so less is lost where the products rejoin. Surfaces, chains and routes of several steps aren't counted, and can be far faster. Against 5 measured rates of silanes' and aluminium alkyls' eliminations at high pressure, the rates were off by a mean factor of 18.1 in ωB97M-V, 19.8 in PBE0-D3(BJ) and 86.0 in r²SCAN-D4. As free-energy barriers, in ωB97M-V, 8 differences between them of over 0.2 eV (0.68 on average) were 29% off, and 100% had the right sign. So ωB97M-V missed our pass mark (tenfold, with differences under 50% off and 85% right in sign). No transition metal's rate was checked, nor the slowing at low pressure. These rates aren't in the simulation.", "MoCl5": {"fastest_at_400_°C": "MoCl5 → MoCl4 + Cl", "log10 of a ceiling on the calculated channels' forward rate per second at 200, 300 and 400 °C": {"ωB97M-V": [-2.2, 0.4, 2.0], "PBE0-D3(BJ)": [-3.7, -0.8, 1.1], "r²SCAN-D4": [-5.9, -2.4, -0.1], "ωB97M(2)": [-4.0, -1.0, 0.9], "CCSD(T)": [-3.0, -0.3, 1.5]}}, "Si2H6": {"fastest_at_400_°C": "Si2H6 → SiH4 + SiH2", "doubts": ["Some of these results are doubtful; see the notes after them."], "log10 of the calculated channels' forward rate per second at 200, 300 and 400 °C": {"ωB97M-V": [-7.6, -3.8, -1.2], "PBE0-D3(BJ)": [-9.8, -5.4, -2.5], "r²SCAN-D4": [-9.9, -5.5, -2.6], "ωB97M(2)": [-8.0, -4.1, -1.5], "CCSD(T)": [-8.0, -4.1, -1.5]}, "notes_on_the_results": {"doubts": ["This molecule is one of the check's. At 327 °C and high pressure, ωB97M-V's rate for single molecules is 25 times too fast."]}}}}, "simulated_growth": {"about": "Simulated every 25 °C. Growth is the metal's atoms a nm² in the last cycle, and counts from 0.15. It's unlimited, as in chemical vapour deposition, if it's over 30 or if a dose of the precursor by itself still deposits over a quarter as much after 200 to 1,900 s of it, on the shared steps, which lack any traps or routes that this cycle's add. That deposit may then still be changing, by tenfold or more. What one reactant deposits otherwise is named at about that share, and etching is a net loss of the metal. Such rates assume an endless supply of gas. Self-limited growth needn't be saturated, since the cycle may clear the residues that stop a reactant by itself. A window is where growth is self-limited, the metal's share of the deposit is within 9 at.% of the film's, the precursor doesn't go on depositing with its residues, and no foreign solid is named. One is named only if it's favoured at the end of every dose (in unlimited growth, of the precursor's), among the elements and the incomplete set of compounds, nearly all binary, that were calculated. The face also has to hold over one atom a nm² of each of its foreign elements, even if only in whole ligands, so a solid may be favoured within a window too. Of several, the one that gains most for each of its atoms is named, though another may be more stable. All four functionals put every checked deposition from a halide, a carbonyl or RuO4 too far uphill, by about half of its enthalpy's mean size, so a lack of growth, or etching, may be false even where they agree.", "doubt": "MoCl4 leaves as fast as its vapour pressure in the model allows at 75 °C in optB88-vdW. That rate is an upper bound, and the pressure can be several powers of ten off, so any etching, onset or end of growth there is unsure.", "rev-vdW-DF2": {"outcomes": {"50 °C": "no growth of Mo, with solid Mo3Si favoured", "75 °C": "no growth of Mo", "100 to 425 °C": "etching", "450 to 500 °C": "self-limited growth", "525 to 650 °C": "etching"}, "°C": [100, 150, 200, 250, 300, 350, 400], "Mo in a cycle": [-0.33, -0.78, -0.77, -0.93, -0.98, -0.86, -1.3], "Mo from the precursor alone": [0, 0, 0, 0, 0, -0.038, -2.7], "at_75_°C_where_the_cycles_give_no_growth": {"left_on_each_nm2": {"Si*": 10, "Cl*": 7.3, "H*": 5.4}}}, "r²SCAN+rVV10": {"outcomes": {"50 to 75 °C": "no growth of Mo, with solid MoCl2 favoured", "100 to 125 °C": "no growth of Mo, with solid Mo3Si favoured", "150 °C": "etching, with solid Mo3Si favoured", "175 to 475 °C": "etching", "500 to 575 °C": "self-limited growth", "600 to 650 °C": "etching"}, "°C": [100, 150, 200, 250, 300, 350, 400], "Mo in a cycle": [-0.0057, -0.61, -0.61, -0.6, -0.74, -0.8, -0.5], "Mo from the precursor alone": [0, 0, 0, 0, 0, 0, -0.015], "at_125_°C_where_the_cycles_give_no_growth": {"left_on_each_nm2": {"Si*": 12, "Cl*": 6.8, "H*": 5.8, "MoCl3*": 0.098}}}, "optB88-vdW": {"outcomes": {"50 °C": "no growth of Mo, with solid MoSi2 favoured", "75 °C": "no growth of Mo, with solid Mo3Si favoured", "100 to 425 °C": "etching", "450 to 500 °C": "self-limited growth", "525 to 650 °C": "etching"}, "°C": [100, 150, 200, 250, 300, 350, 400], "Mo in a cycle": [-0.73, -0.73, -0.75, -0.91, -0.91, -0.85, -1.4], "Mo from the precursor alone": [0, 0, 0, 0, 0, -0.031, -2.1], "at_75_°C_where_the_cycles_give_no_growth": {"left_on_each_nm2": {"Si*": 14, "H*": 5.3, "Cl*": 3.3, "MoCl3*": 1.7}}}, "RPBE": {"outcomes": {"50 °C": "etching, with solid Mo3Si favoured", "75 to 650 °C": "etching"}, "°C": [100, 150, 200, 250, 300, 350, 400], "Mo in a cycle": [-1.5, -1.4, -1.9, -2.5, -2.7, -11, -130], "Mo from the precursor alone": [0, 0, -0.4, -2.0, -2.5, -12, -140]}, "rev-vdW-DF2, if every adsorbate crowds every other": {"50 to 325 °C": "no growth of Mo, with solid MoCl2 favoured", "350 to 650 °C": "etching"}, "rev-vdW-DF2, if a metal atom can join or leave the film with one halogen, as at a kink": {"50 °C": "etching, with solid Mo3Si favoured", "75 to 375 °C": "etching", "400 °C": "no growth of Mo", "425 to 650 °C": "etching"}}, "one_simulated_cycle": {"about": "Cycle 12 of rev-vdW-DF2's simulation at 450 °C, on each nm². Only the largest amounts are given.", "doses": [{"dose": "MoCl5", "gases_given_off_less_taken_up": {"MoCl5(g)": -680, "MoCl4(g)": 680, "Cl2(g)": 310, "SiCl4(g)": 8.0, "SiCl2(g)": 6.7, "Cl(g)": 0.055}, "left_after_its_purge": {"MoCl3*": 2.9, "SiCl3*": 2.3, "Mo*": 1.2, "Cl*": 0.93, "Si*": 0.46}}, {"dose": "Si2H6", "gases_given_off_less_taken_up": {"H2(g)": 21, "Si2H6(g)": -7.9, "HCl(g)": 5.3, "SiCl4(g)": 1.1, "SiCl2(g)": 0.0078}, "left_after_its_purge": {"Si*": 18, "Cl*": 6.3, "Mo*": 1.2, "MoCl3*": 0.13}}]}, "simulated_window_up_to_400_°C": {"rev-vdW-DF2": "none", "r²SCAN+rVV10": "none", "optB88-vdW": "none", "RPBE": "none", "agreement": "No functional has one.", "rev-vdW-DF2, if every adsorbate crowds every other": "none", "rev-vdW-DF2, if a metal atom can join or leave the film with one halogen, as at a kink": "none", "solids_within_a_cycle": "At 450 °C rev-vdW-DF2 favours solid MoCl2 after MoCl5, by 0.33 eV an atom; and MoSi2 after Si2H6, by 0.67 eV an atom. The model keeps such atoms on top, for another dose to remove, so a real film may be less pure, or that solid."}}